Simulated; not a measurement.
{"formula": "PbCd2Cl6", "space_group": "P-31m", "property": "relaxed structure and formation energy", "method": {"name": "r²SCAN+rVV10", "program": "dft"}, "notes": ["A learned potential took the relaxation's first steps, and DFT finished it. No distortion of lower symmetry was looked for, except any that an order of spins or orbitals brings, so the crystal may be unstable against one.", "The values with spin–orbit coupling rest on a further run, with no atom moved. All the others leave it out. In our tests on four compounds of Pb, formation energies lay 0.12 eV per atom below measured enthalpies on average without the coupling, and 0.03 below with it.", "The hull is built from a list of measured and predicted phases of these elements, in the same method. Most of those were relaxed by a learned potential and then loosely by DFT, which in a few left the potential's cell as it was.", "Without spin–orbit coupling, which lowers free atoms of Tl, Pb, Bi and Po, the cohesive energy is too high.", "The formation energy is relative to fcc Pb, hcp Cd and Cl₂ molecules.", "Our list of phases has no other structure of this formula, so none was compared.", "Without spin–orbit coupling, the gap in r²SCAN+rVV10 of a halide of Tl or Pb is typically about 10% too narrow.", "With spin–orbit coupling a gap in r²SCAN+rVV10 is usually too narrow, so it needn't be nearer the real one than the gap without."], "values": {"formation_energy_eV_per_atom": -1.415, "energy_above_hull_meV_per_atom": 25, "cohesive_energy_eV_per_atom": 2.93, "band_gap_eV": 3.9, "gap_is_direct": false, "least_direct_gap_eV": 3.96, "density_g_per_cm3": 4.42, "volume_Å3_per_atom": 26.89, "magnetic_order": "none", "formation_energy_with_spin_orbit_eV_per_atom": -1.378, "band_gap_with_spin_orbit_eV": 3.31, "least_direct_gap_with_spin_orbit_eV": 3.33, "dimensions_of_bonding": 3, "is_polar": false, "nearest_neighbours_Å": {"Cd–Cl": 2.62, "Pb–Cl": 2.89}, "neighbours": {"Pb": "6 Cl at 2.89 Å [PbCl₆ octahedron]", "Cd": "6 Cl at 2.62 Å [CdCl₆ octahedron, angles 85 to 93°]", "Cl": "2 Cd at 2.62 Å (95° apart) and 1 Pb at 2.89 Å"}, "shortest_distances_of_other_pairs_Å": {"Cd–Cd": 3.88}, "lowest_mixture_of_other_formulas": [{"formula": "CdCl2", "space_group": "R-3m", "share_of_atoms": 0.667, "formation_energy_eV_per_atom": -1.429, "structure_is_from": "the Materials Project"}, {"formula": "PbCl2", "space_group": "Pnma", "share_of_atoms": 0.333, "formation_energy_eV_per_atom": -1.464, "structure_is_from": "the Materials Project"}], "energy_above_that_mixture_meV_per_atom": 25}, "structure": {"cell": {"a": 6.725, "c": 6.178}, "sites": [["Pb", "1a", 0, 0, 0], ["Cd", "2d", "1/3", "2/3", 0.5], ["Cl", "6k", 0.3577, 0, 0.26]], "relaxed_in": "r²SCAN+rVV10", "before_relaxation": {"source": "a calculated one from the Alexandria database", "space_group": "P-31m", "cell": {"a": 6.828, "c": 6.306}, "sites": [["Pb", "1a", 0, 0, 0], ["Cd", "2d", "1/3", "2/3", 0.5], ["Cl", "6k", 0.355, 0, 0.2632]]}}, "notes_on_the_results": {"notes": ["Through its 6 Cl, Pb shares corners with 12 Cd. Through its 6 Cl, Cd shares edges with 3 Cd, and corners with 6 Pb.", "The relaxed crystal is itself among the listed phases, one from Alexandria.", "No moments survive from a start with parallel spins.", "The band gap is indirect, from a point near k = (0.33, 0.33, 0.19) to a point near k = (0.39, 0.22, 0.32). At their nearest, the two edges' k-points lie 0.17 Å⁻¹ apart. The least direct gap lies at a point near k = (0.33, 0.3, 0.26). Here k is in the reciprocal axes of the conventional cell."], "on_the_method": {"known_error": "On compounds with a large volume per atom in our tests, it missed measured formation enthalpies by 0.06 eV per atom and volumes by 1.7% on average. Its competing phases and elements may have used any of our builds. Put on one zero, their energies agreed within 0.13 meV per atom in nine of ten, but about one magnetic run in fifty ended in another state."}}, "run_times": {"relaxation_and_ground_state": ["The learned potential PET-MAD, first guess at the structure, which DFT may not use (9 atoms): 13 s on 4 vCPUs (Intel Xeon).", "r²SCAN+rVV10 single point, 3 runs (9 atoms): from 7 s (36 k-points) to 27 s (192 k-points) on 4 vCPUs, summing to 46 s.", "r²SCAN+rVV10 relaxation (9 atoms, 4×4×4 k-mesh, 5 steps): 6 s on 4 vCPUs (AMD EPYC).", "r²SCAN+rVV10 single point with band energies, 4 runs (9 atoms, 4×4×4 k-mesh): from 5 s (bands at 22 k-points) to 23 s (bands at 50 k-points) on 4 vCPUs, summing to 49 s.", "r²SCAN+rVV10+SOC single point with band energies (9 atoms, 36 k-points, bands at 10 k-points): 16 s on 4 vCPUs (Intel Xeon 6975P-C).", "r²SCAN+rVV10+SOC single point with band energies (9 atoms, 36 k-points, with a search for the band edges over many further k-points): 4 s on one H100 GPU.", "Together these used 8.7 vCPU-minutes and 4 s of an H100."]}}